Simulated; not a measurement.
{"formula": "Ag3Se2", "space_group": "C2/m", "property": "plasma frequency and Fermi velocity", "method": {"name": "r²SCAN", "program": "The DFT code and BoltzTraP2 26.3.1", "known_error": "In our tests on 28 metals, its plasma frequencies missed the measured ones by 13% in the median and were mostly too high, most of all in the magnets Fe and FeSn, at 1.7 and 2.6 times the measured."}, "notes": ["BoltzTraP2 interpolated the bands from 2130 irreducible k-points. The sums over the Fermi surface are at 300 K, without spin–orbit coupling. The plasma frequency is Drude's, unscreened. All electrons are taken to have one mean free path λ, which isn't calculated. Correlations that make electrons heavier are left out."], "structure": {"cell": {"a": 13.874, "b": 4.065, "c": 9.481, "beta": 130.38}, "sites": [["Ag", "2a", 0, 0, 0], ["Ag", "2d", 0, 0.5, 0.5], ["Ag", "4i", 0.1101, 0, 0.8013], ["Ag", "4i", 0.1833, 0, 0.5544], ["Se", "4i", 0.2472, 0, 0.1848], ["Se", "4i", 0.438, 0, 0.7214]], "relaxed_in": "r²SCAN", "starting_structure": "a calculated one from the Alexandria database"}, "values": {"plasma_frequency_eV": 2.89, "rms_fermi_velocity_1e5_m_per_s": 3.21, "resistivity_times_mean_free_path_1e-16_ohm_m2": 20.8, "lowest_plasma_frequency_eV": 2.7, "highest_plasma_frequency_eV": 3.06, "resistivity_times_mean_free_path_along_best_axis_1e-16_ohm_m2": 19.2, "resistivity_times_mean_free_path_along_worst_axis_1e-16_ohm_m2": 23.7}, "ground_state": {"method": "r²SCAN", "program": "dft", "energy_above_hull_meV_per_atom": 54, "magnetic_order": "none"}, "notes_on_the_results": {"notes": ["The plasma frequency is 3.06 eV along b, 2.91 at 14° from a and 2.70 at 14° from the normal to the ab plane, with a root mean square of 2.89. On their own k-mesh, these sums have 0.63 states per eV and atom at the Fermi level.", "The resistivity times λ is 19.2 × 10⁻¹⁶ Ω m² along b, 19.9 at 17° from a and 23.7 at 17° from the normal to the ab plane, with a harmonic mean of 20.8."]}, "run_times": {"this_property": ["r²SCAN single point with band energies, 9 runs (10 atoms, 240 k-points): from 12 s (bands at 320 k-points) to 46 s (bands at 710 k-points) on 16 vCPUs, summing to 4.1 min.", "BoltzTraP2, band interpolation and Boltzmann transport, 4 runs (10 atoms, 5 bands): from 2 s (104 irreducible k-points) to 21 s (2,130 irreducible k-points) on 4 vCPUs (AMD EPYC), summing to 31 s.", "Together these used 68 vCPU-minutes."]}}